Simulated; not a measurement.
{"formula": "PbSbO(PO4)", "space_group": "P-1", "property": "effective masses", "method": {"name": "r²SCAN without spin–orbit coupling or phonons, as the bare bands' conductivity masses, averaged over each edge's carriers at 300 K", "program": "The DFT code and BoltzTraP2 26.3.1", "known_error": "Without spin–orbit coupling, masses in compounds of Tl, Pb, Bi, Po or At can be far off, and in our tests on two lead chalcogenides were about four times the measured ones or more."}, "notes": ["A carrier's mass is the harmonic mean over directions.", "The distance to the next band is the least at one k-point, among the states within 0.1 eV of the edge.", "Spin–orbit coupling on its heavy atoms can change the masses markedly.", "Coordinates of k are in the reciprocal axes of the conventional cell.", "The remaining notes are on the crystal's structure and ground state.", "The gap in r²SCAN is typically 20 to 30% too narrow, by our tests.", "With spin–orbit coupling a gap in r²SCAN is usually too narrow, so it needn't be nearer the real one than the gap without."], "values": {"electron_mass_mₑ": 0.74, "electron_masses_by_direction_mₑ": {"at 22° from [110]": 0.53, "at 18° from [1−10]": 0.6, "at 14° from the normal to the ab plane": 1.9}, "electron_density_of_states_mass_mₑ": 0.83, "effective_density_of_conduction_states_at_300_K_per_cm3": 1.9e+19, "conduction_bottom_at": "zone-boundary point k = (0, 0.5, −0.5)", "distance_to_the_next_conduction_band_eV": 0.86, "hole_mass_mₑ": 1.5, "hole_masses_by_direction_mₑ": {"at 11° from [11−1]": 0.89, "at 22° from the normal to the ac plane": 1.5, "at 22° from the normal to the bc plane": 4.7}, "hole_density_of_states_mass_mₑ": 1.7, "effective_density_of_valence_states_at_300_K_per_cm3": 5.5e+19, "valence_top_at": "zone-boundary point k = (0.5, −0.5, 0)", "distance_to_the_next_valence_band_eV": 0.78}, "structure": {"cell": {"a": 6.009, "b": 6.804, "c": 6.875, "alpha": 105.19, "beta": 105.23, "gamma": 108.03}, "sites": [["Pb", "2i", 0.1597, 0.3331, 0.1394], ["Sb", "2i", 0.3866, 0.9518, 0.7367], ["P", "2i", 0.184, 0.3612, 0.6688], ["O", "2i", 0.0018, 0.6247, 0.2161], ["O", "2i", 0.0385, 0.1951, 0.4297], ["O", "2i", 0.2707, 0.9438, 0.9821], ["O", "2i", 0.3356, 0.5879, 0.666], ["O", "2i", 0.3721, 0.2831, 0.7947]], "relaxed_in": "r²SCAN", "starting_structure": "a guess, made by putting other elements into another crystal's structure, and relaxing or resizing it with learned potentials"}, "ground_state": {"method": "r²SCAN", "program": "dft", "energy_above_hull_meV_per_atom": 1, "magnetic_order": "none"}, "run_times": {"this_property": ["r²SCAN single point with band energies, 5 runs (16 atoms, 48 k-points): from 8 s (bands at 123 k-points) to 15 s (bands at 268 k-points) on 16 vCPUs, summing to 64 s.", "BoltzTraP2, band interpolation and Boltzmann transport (16 atoms, 2 bands, 638 irreducible k-points): 8 s on 4 vCPUs (AMD EPYC).", "Together these used 18 vCPU-minutes."]}}